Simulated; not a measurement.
{"formula": "Zr4ZnIn", "space_group": "C2/m", "property": "plasma frequency and Fermi velocity", "method": {"name": "r²SCAN", "program": "The DFT code and BoltzTraP2 26.3.1", "known_error": "In our tests on 28 metals, its plasma frequencies missed the measured ones by 13% in the median and were mostly too high, most of all in the magnets Fe and FeSn, at 1.7 and 2.6 times the measured."}, "notes": ["BoltzTraP2 interpolated the bands from 1171 irreducible k-points. The sums over the Fermi surface are at 300 K, without spin–orbit coupling. The plasma frequency is Drude's, unscreened. All electrons are taken to have one mean free path λ, which isn't calculated. Correlations that make electrons heavier are left out."], "caution": "The crystal's structure or ground state is in some doubt; see the notes after the results.", "values": {"plasma_frequency_eV": 3.31, "rms_fermi_velocity_1e5_m_per_s": 3.54, "resistivity_times_mean_free_path_1e-16_ohm_m2": 17.0, "lowest_plasma_frequency_eV": 2.45, "highest_plasma_frequency_eV": 3.94, "resistivity_times_mean_free_path_along_best_axis_1e-16_ohm_m2": 12.5, "resistivity_times_mean_free_path_along_worst_axis_1e-16_ohm_m2": 27.7}, "structure": {"cell": {"a": 10.616, "b": 3.848, "c": 6.614, "beta": 108.06}, "sites": [["Zr", "4i", 0.3368, 0, 0.6793], ["Zr", "4i", 0.3428, 0, 0.1591], ["Zn", "2a", 0, 0, 0], ["In", "2c", 0, 0, 0.5]], "relaxed_in": "r²SCAN", "starting_structure": "a calculated one from the Alexandria database"}, "ground_state": {"method": "r²SCAN", "program": "dft", "energy_above_hull_meV_per_atom": 86, "magnetic_order": "none"}, "notes_on_the_results": {"notes": ["The plasma frequency is 3.94 eV along b, 3.36 at 8° from c and 2.45 at 8° from the normal to the bc plane, with a root mean square of 3.31. On their own k-mesh, these sums have 0.71 states per eV and atom at the Fermi level.", "The resistivity times λ is 12.5 × 10⁻¹⁶ Ω m² along b, 16.6 at 8° from c and 27.7 at 8° from the normal to the bc plane, with a harmonic mean of 17.0.", "The remaining notes are on the crystal's structure and ground state.", "Started from a learned potential's guess instead, DFT relaxes the crystal into another form, with space group C2/m and 21.74 Å³ per atom, which is 20 meV per atom lower, and which the energy above the hull doesn't count."]}, "run_times": {"this_property": ["r²SCAN single point with band energies, 5 runs (6 atoms, 400 k-points): from 6 s (bands at 164 k-points) to 20 s (bands at 1,171 k-points) on 16 vCPUs (Intel Xeon), summing to 59 s.", "BoltzTraP2, band interpolation and Boltzmann transport, 3 runs (6 atoms): from 3 s (6 bands, 164 irreducible k-points) to 6 s (7 bands, 1,171 irreducible k-points) on 4 vCPUs (AMD EPYC), summing to 13 s.", "Together these used 17 vCPU-minutes."]}}